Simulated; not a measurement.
{"formula": "CsKRhCl6", "space_group": "P312", "property": "refractive index and optical absorption", "method": {"name": "r²SCAN+rVV10 by independent particles, moved to HSE06's gap, without excitons, local fields, phonons or spin–orbit coupling", "program": "dft", "known_error": "We have no test on magnets, and in our tests on 54 other crystals with direct gaps over 1.2 eV, it missed the refractive index measured below the gap by 3% on average."}, "notes": ["The onsets share the error of HSE06's gap. In our one test on a magnet of a 4d or 5d metal HSE06's gap was about 2 eV wider than the measured one, and in 44 magnetic insulators of 3d metals it missed by 0.7 eV on average.", "The remaining notes are on the crystal's structure and ground state.", "Without a U, the gap in r²SCAN+rVV10 of a compound with moments on an open d shell can be several times too narrow.", "r²SCAN+rVV10 can choose the wrong magnetic order, or give one to a crystal that really has none."], "caution": "Some of these results are doubtful; see the notes after them.", "structure": {"cell": {"a": 7.4, "c": 6.505}, "sites": [["Cs", "1a", 0, 0, 0], ["K", "1d", "1/3", "2/3", 0.5], ["Rh", "1f", "2/3", "1/3", 0.5], ["Cl", "6l", 0.4121, 0.0754, 0.7068]], "relaxed_in": "r²SCAN+rVV10", "starting_structure": "a calculated one from the Alexandria database"}, "values": {"refractive_index_at_long_wavelengths": 1.83, "electronic_permittivity": 3.35, "refractive_index_at_589_nm": 2.15, "refractive_index_at_589_nm_by_polarisation": {"across c": 2.0, "along c": 2.43}, "birefringence_at_long_wavelengths": 0.02, "birefringence_at_589_nm": 0.436, "abbe_number": null, "onset_of_direct_absorption_at_1_per_μm_eV": 1.64, "onset_above_band_gap_eV": 0.05, "onset_of_direct_absorption_at_10_per_μm_eV": 2.27, "direct_absorption_at_589_nm_per_μm": 0.82, "efficiency_of_an_ideal_solar_cell_0.5_μm_thick_by_direct_absorption_percent": 21.0}, "ground_state": {"method": "r²SCAN+rVV10", "program": "dft", "energy_above_hull_meV_per_atom": 130, "magnetic_order": "antiferromagnetic"}, "notes_on_the_results": {"notes": ["Every transition is moved up by 1.28 eV, which makes the least direct gap 1.59 eV, as in HSE06. That is also its band gap.", "The transition across r²SCAN+rVV10's least direct gap is forbidden or nearly so: its Kane energy 2|p|²/m is under 0.01 eV. No transition at that point up to 3.0 eV higher has a mean Kane energy of 1 eV.", "Some polarisation reaches 1 per μm at 1.63 eV, and at 2.13 eV all of them do, a spread of 0.50 eV. By axis, it is first reached at 1.64 eV across c and 2.12 eV along c. In between, the strongest absorption falls back to 0.02 per μm, at 1.81 eV.", "Up to 9 eV, the mean ε₂, smoothed by 0.1 eV, has peaks of 2.8 at 2.7 eV, 5.1 at 4.8 eV and 10 at 6.3 eV.", "Light of 589 nm lies above the direct gap, so the index there is the real part of a complex one, which we haven't tested and which can change fast with the wavelength. The mean index rises by 0.1167 from 656 to 486 nm, for an Abbe number of 9.9, which doesn't count, since the crystal absorbs at or near those wavelengths.", "Sunlight (AM1.5G) offers 25.9 mA/cm² above the band gap of 1.59 eV, of which a film 500 nm thick on a mirror, with no reflection at its front, absorbs 17.8. With only the radiative loss of a perfect absorber with that gap, a film's efficiency would be 21.0%. That is as uncertain as the absorption near the edge.", "The shift exceeds the gap that it corrects, so the strength of the absorption near the edge is uncertain. Where that absorption is strong, the index is uncertain too, even at long wavelengths. In a magnet one shift for all transitions is crude, and those within an ion's own shell, which colour many such crystals, are missing.", "The order of its spins splits polarisations that the given structure makes alike, so the spread of the onsets is unsure, and the birefringence may owe something to that order.", "The remaining notes are on the crystal's structure and ground state.", "The ground state leaves out spin–orbit coupling, which is strong on Rh, and can change or remove the moments, and with them the order and any gap."]}, "run_times": {"this_property": ["HSE06 single point with band energies (18 atoms, 18 k-points, bands at 4 k-points, spin-polarised): 47 s on 32 vCPUs (AMD EPYC).", "r²SCAN+rVV10 single point with independent-particle optics (18 atoms, 192 k-points, 193 bands, k·p interpolation between the k-points, spin-polarised): 2.9 min on 16 vCPUs (AMD EPYC).", "r²SCAN+rVV10 single point with independent-particle optics (18 atoms, 192 k-points, 1 k-point for the optics, 35 empty bands, spin-polarised): 5.8 min on 16 vCPUs (Intel Xeon).", "Together these used 2.7 vCPU-hours."]}}